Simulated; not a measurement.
{"material": "amorphous Nd₂O₃ on GaN", "family": "amorphous insulators on GaN and silicon carbide", "design": {"channel": "GaN", "host": "Nd", "guest": null, "share": 0.5, "nitrogen": 0}, "what": "one periodic stack of amorphous Nd₂O₃ and GaN(0001), with two interfaces", "formula": "Ga120Nd40H18N120O69", "method": "Quenched from the melt with the learned potential PET-MAD, and partly relaxed in r²SCAN (our DFT code) with the channel's inner planes held. The barriers use this stack's line-up, HSE06 edges for the channel, and dielectric-dependent PBE0 edges for the vibrating glass. The channel is two mirrored halves, whose backs are capped with hydrogen and face each other across a gap.", "check_against_measurements": {"summary": "Barriers for holes were compared with 18 photoemission values from three groups, mostly of simple oxides on GaN. A change of insulator within one group's values was 0.63 eV off, against 1.03 eV for predicting no change, but among the metal oxides alone it was hardly better than predicting no change. Barriers for electrons failed the same check (1.6 eV off, no better than no change), and oxynitrides, the interface's own dipole and the other properties are unchecked.", "properties": {"barrier for holes": {"bar": "missed, with an error in a change of 0.63 eV, where 0.5 was allowed and predicting no change gives 1.03", "least_change_taken_as_resolved": "0.65 eV"}}, "failed": {"barrier for electrons": "an error in a change of 1.63 eV, against a bar of 0.50 and 1.60 for predicting no change"}}, "known_limit": "Against 12 measured cases on GaN and SiC, ten of this method's conduction edges were within about 0.8 eV, as often high as low. MgO's was about 3 eV too low, and that of an oxide of Al and Ti 1.5 eV too high. So a change in the barrier for electrons between insulators was no better than predicting none. Where our DFT code holds a lanthanide's 4f shell in the core, it uses pslibrary's PAW files with an added f projector. That projector was set by agreement with VASP, so a repeat in VASP isn't wholly independent.", "caveats": ["The learned potential treated Nd as La. DFT has Nd with its 4f shell in the core, so the edges leave out any 4f levels.", "By our own rule, a cell is partly crystallised if its cations' strongest Bragg peak is over half a perfect crystal's. Glassy ones have 0.15 to 0.4 of it, and some lie between.", "The hybrid's gaps of these glasses can miss those of real films by about 2 eV either way. Silica's is 9.9 eV against a measured 8.9 (Afanas'ev and Stesmans, 2000), and MgO's barriers on GaN are 2.3 eV for holes and 0.1 for electrons, against a measured 1.2 and 2.8 (Supardan and colleagues, 2019)."], "quench_ps": 13.8, "partly_crystallised": false, "strongest_bragg_peak_of_the_cations": 0.468, "barriers_ev": {"electrons": 1.759, "holes": 0.04}, "r2scan_gap_at_one_k_point_ev": 1.804, "largest_force_left_ev_angstrom": 0.183, "structure_from_learned_potential": {"lattice_angstrom": [[9.567, 5.524, 0.0], [-9.567, 5.524, 0.0], [0.0, 0.0, 49.5]], "sites_fractional": [["Ga", 0.0016, 0.4964, 0.5568], ["Ga", 0.1691, 0.8354, 0.5659], ["Ga", 0.9998, 0.0031, 0.5687], ["Ga", 0.1726, 0.3319, 0.5691], ["Ga", 0.3307, 0.6605, 0.569], ["Ga", 0.3366, 0.1651, 0.5684], ["Ga", 0.5071, 0.5061, 0.568], ["Ga", 0.6718, 0.833, 0.569], ["Ga", 0.4975, 0.9955, 0.5657], ["Ga", 0.6656, 0.3326, 0.5571], ["Ga", 0.8394, 0.663, 0.5674], ["Ga", 0.8309, 0.1735, 0.5694], ["N", 0.1675, 0.6662, 0.5532], ["N", 0.3347, 0.0008, 0.5532], ["N", 0.17, 0.1655, 0.5548], ["N", 0.3361, 0.4985, 0.5548], ["N", 0.4997, 0.8274, 0.555], ["N", 0.4994, 0.335, 0.5537], ["N", 0.6745, 0.6683, 0.5542], ["N", 0.8334, 0.0065, 0.5558], ["N", 0.6662, 0.1653, 0.5528], ["N", 0.8346, 0.4972, 0.5512], ["N", 0.0004, 0.8352, 0.5546], ["N", 0.0035, 0.3297, 0.5541], ["Ga", 0.1704, 0.6699, 0.5132], ["Ga", 0.3338, 0.001, 0.5141], ["Ga", 0.1668, 0.1659, 0.5152], ["Ga", 0.3334, 0.4998, 0.5151], ["Ga", 0.5004, 0.8316, 0.5151], ["Ga", 0.4962, 0.3334, 0.5135], ["Ga", 0.6674, 0.6673, 0.5149], ["Ga", 0.8332, 0.0, 0.5155], ["Ga", 0.6669, 0.1637, 0.5131], ["Ga", 0.8334, 0.5021, 0.5115], ["Ga", 1.0, 0.8345, 0.5148], ["Ga", 0.0006, 0.3289, 0.5136], ["N", 0.0, 0.5, 0.5014], ["N", 0.1667, 0.8333, 0.5014], ["N", 0.0, 0.0, 0.5014], ["N", 0.1667, 0.3333, 0.5014], ["N", 0.3333, 0.6667, 0.5014], ["N", 0.3333, 0.1667, 0.5014], ["N", 0.5, 0.5, 0.5014], ["N", 0.6667, 0.8333, 0.5014], ["N", 0.5, 0.0, 0.5014], ["N", 0.6667, 0.3333, 0.5014], ["N", 0.8333, 0.6667, 0.5014], ["N", 0.8333, 0.1667, 0.5014], ["Ga", 0.0, 0.5, 0.4619], ["Ga", 0.1667, 0.8333, 0.4619], ["Ga", 0.0, 0.0, 0.4619], ["Ga", 0.1667, 0.3333, 0.4619], ["Ga", 0.3333, 0.6667, 0.4619], ["Ga", 0.3333, 0.1667, 0.4619], ["Ga", 0.5, 0.5, 0.4619], ["Ga", 0.6667, 0.8333, 0.4619], ["Ga", 0.5, 0.0, 0.4619], ["Ga", 0.6667, 0.3333, 0.4619], ["Ga", 0.8333, 0.6667, 0.4619], ["Ga", 0.8333, 0.1667, 0.4619], ["N", 0.1667, 0.6667, 0.449], ["N", 0.3333, 1.0, 0.449], ["N", 0.1667, 0.1667, 0.449], ["N", 0.3333, 0.5, 0.449], ["N", 0.5, 0.8333, 0.449], ["N", 0.5, 0.3333, 0.449], ["N", 0.6667, 0.6667, 0.449], ["N", 0.8333, 1.0, 0.449], ["N", 0.6667, 0.1667, 0.449], ["N", 0.8333, 0.5, 0.449], ["N", 0.0, 0.8333, 0.449], ["N", 1.0, 0.3333, 0.449], ["Ga", 0.1667, 0.6667, 0.4094], ["Ga", 0.3333, 1.0, 0.4094], ["Ga", 0.1667, 0.1667, 0.4094], ["Ga", 0.3333, 0.5, 0.4094], ["Ga", 0.5, 0.8333, 0.4094], ["Ga", 0.5, 0.3333, 0.4094], ["Ga", 0.6667, 0.6667, 0.4094], ["Ga", 0.8333, 1.0, 0.4094], ["Ga", 0.6667, 0.1667, 0.4094], ["Ga", 0.8333, 0.5, 0.4094], ["Ga", 0.0, 0.8333, 0.4094], ["Ga", 1.0, 0.3333, 0.4094], ["N", 0.0, 0.5, 0.3965], ["N", 0.1667, 0.8333, 0.3965], ["N", 0.0, 0.0, 0.3965], ["N", 0.1667, 0.3333, 0.3965], ["N", 0.3333, 0.6667, 0.3965], ["N", 0.3333, 0.1667, 0.3965], ["N", 0.5, 0.5, 0.3965], ["N", 0.6667, 0.8333, 0.3965], ["N", 0.5, 0.0, 0.3965], ["N", 0.6667, 0.3333, 0.3965], ["N", 0.8333, 0.6667, 0.3965], ["N", 0.8333, 0.1667, 0.3965], ["Ga", 0.0, 0.5, 0.3569], ["Ga", 0.1667, 0.8333, 0.3569], ["Ga", 0.0, 0.0, 0.3569], ["Ga", 0.1667, 0.3333, 0.3569], ["Ga", 0.3333, 0.6667, 0.3569], ["Ga", 0.3333, 0.1667, 0.3569], ["Ga", 0.5, 0.5, 0.3569], ["Ga", 0.6667, 0.8333, 0.3569], ["Ga", 0.5, 0.0, 0.3569], ["Ga", 0.6667, 0.3333, 0.3569], ["Ga", 0.8333, 0.6667, 0.3569], ["Ga", 0.8333, 0.1667, 0.3569], ["N", 0.1667, 0.6667, 0.344], ["N", 0.3333, 1.0, 0.344], ["N", 0.1667, 0.1667, 0.344], ["N", 0.3333, 0.5, 0.344], ["N", 0.5, 0.8333, 0.344], ["N", 0.5, 0.3333, 0.344], ["N", 0.6667, 0.6667, 0.344], ["N", 0.8333, 1.0, 0.344], ["N", 0.6667, 0.1667, 0.344], ["N", 0.8333, 0.5, 0.344], ["N", 0.0, 0.8333, 0.344], ["N", 1.0, 0.3333, 0.344], ["H", 0.3333, 1.0, 0.3234], ["H", 0.1667, 0.1667, 0.3234], ["H", 0.3333, 0.5, 0.3234], ["H", 0.5, 0.8333, 0.3234], ["H", 0.6667, 0.6667, 0.3234], ["H", 0.6667, 0.1667, 0.3234], ["H", 0.8333, 0.5, 0.3234], ["H", 0.0, 0.8333, 0.3234], ["H", 1.0, 0.3333, 0.3234], ["Ga", 0.0033, 0.4968, 0.9982], ["Ga", 0.1718, 0.8296, 0.998], ["Ga", 0.9976, 0.9907, 0.9997], ["Ga", 0.1663, 0.3288, 0.9989], ["Ga", 0.3373, 0.6635, 0.0006], ["Ga", 0.3321, 0.162, 0.9957], ["Ga", 0.4956, 0.4947, 0.0079], ["Ga", 0.6684, 0.8344, 0.008], ["Ga", 0.5048, 0.9973, 0.9966], ["Ga", 0.6693, 0.3354, 0.9995], ["Ga", 0.8359, 0.6625, 0.0077], ["Ga", 0.838, 0.163, 0.9987], ["N", 0.1699, 0.6634, 0.0123], ["N", 0.3376, 0.9991, 0.011], ["N", 0.1658, 0.16, 0.0116], ["N", 0.3304, 0.4943, 0.0145], ["N", 0.5011, 0.8321, 0.0139], ["N", 0.4988, 0.3289, 0.0127], ["N", 0.6668, 0.6637, 0.0132], ["N", 0.8359, 0.9978, 0.0141], ["N", 0.6695, 0.1662, 0.0112], ["N", 0.8373, 0.4973, 0.0139], ["N", 0.0034, 0.8286, 0.0136], ["N", 0.0014, 0.3306, 0.0127], ["Ga", 0.1661, 0.6663, 0.0519], ["Ga", 0.3342, 0.0003, 0.051], ["Ga", 0.1679, 0.1667, 0.0514], ["Ga", 0.33, 0.4989, 0.0538], ["Ga", 0.4976, 0.834, 0.0535], ["Ga", 0.4991, 0.3291, 0.0529], ["Ga", 0.6667, 0.6664, 0.0552], ["Ga", 0.8364, 0.0031, 0.0536], ["Ga", 0.6669, 0.1655, 0.0514], ["Ga", 0.8344, 0.497, 0.0535], ["Ga", 0.0036, 0.8355, 0.0533], ["Ga", 0.0004, 0.3332, 0.0519], ["N", 0.0, 0.5, 0.0654], ["N", 0.1667, 0.8333, 0.0654], ["N", 0.0, 0.0, 0.0654], ["N", 0.1667, 0.3333, 0.0654], ["N", 0.3333, 0.6667, 0.0654], ["N", 0.3333, 0.1667, 0.0654], ["N", 0.5, 0.5, 0.0654], ["N", 0.6667, 0.8333, 0.0654], ["N", 0.5, 0.0, 0.0654], ["N", 0.6667, 0.3333, 0.0654], ["N", 0.8333, 0.6667, 0.0654], ["N", 0.8333, 0.1667, 0.0654], ["Ga", 0.0, 0.5, 0.1049], ["Ga", 0.1667, 0.8333, 0.1049], ["Ga", 0.0, 0.0, 0.1049], ["Ga", 0.1667, 0.3333, 0.1049], ["Ga", 0.3333, 0.6667, 0.1049], ["Ga", 0.3333, 0.1667, 0.1049], ["Ga", 0.5, 0.5, 0.1049], ["Ga", 0.6667, 0.8333, 0.1049], ["Ga", 0.5, 0.0, 0.1049], ["Ga", 0.6667, 0.3333, 0.1049], ["Ga", 0.8333, 0.6667, 0.1049], ["Ga", 0.8333, 0.1667, 0.1049], ["N", 0.1667, 0.6667, 0.1179], ["N", 0.3333, 1.0, 0.1179], ["N", 0.1667, 0.1667, 0.1179], ["N", 0.3333, 0.5, 0.1179], ["N", 0.5, 0.8333, 0.1179], ["N", 0.5, 0.3333, 0.1179], ["N", 0.6667, 0.6667, 0.1179], ["N", 0.8333, 1.0, 0.1179], ["N", 0.6667, 0.1667, 0.1179], ["N", 0.8333, 0.5, 0.1179], ["N", 0.0, 0.8333, 0.1179], ["N", 1.0, 0.3333, 0.1179], ["Ga", 0.1667, 0.6667, 0.1574], ["Ga", 0.3333, 1.0, 0.1574], ["Ga", 0.1667, 0.1667, 0.1574], ["Ga", 0.3333, 0.5, 0.1574], ["Ga", 0.5, 0.8333, 0.1574], ["Ga", 0.5, 0.3333, 0.1574], ["Ga", 0.6667, 0.6667, 0.1574], ["Ga", 0.8333, 1.0, 0.1574], ["Ga", 0.6667, 0.1667, 0.1574], ["Ga", 0.8333, 0.5, 0.1574], ["Ga", 0.0, 0.8333, 0.1574], ["Ga", 1.0, 0.3333, 0.1574], ["N", 0.0, 0.5, 0.1703], ["N", 0.1667, 0.8333, 0.1703], ["N", 0.0, 0.0, 0.1703], ["N", 0.1667, 0.3333, 0.1703], ["N", 0.3333, 0.6667, 0.1703], ["N", 0.3333, 0.1667, 0.1703], ["N", 0.5, 0.5, 0.1703], ["N", 0.6667, 0.8333, 0.1703], ["N", 0.5, 0.0, 0.1703], ["N", 0.6667, 0.3333, 0.1703], ["N", 0.8333, 0.6667, 0.1703], ["N", 0.8333, 0.1667, 0.1703], ["Ga", 0.0, 0.5, 0.2099], ["Ga", 0.1667, 0.8333, 0.2099], ["Ga", 0.0, 0.0, 0.2099], ["Ga", 0.1667, 0.3333, 0.2099], ["Ga", 0.3333, 0.6667, 0.2099], ["Ga", 0.3333, 0.1667, 0.2099], ["Ga", 0.5, 0.5, 0.2099], ["Ga", 0.6667, 0.8333, 0.2099], ["Ga", 0.5, 0.0, 0.2099], ["Ga", 0.6667, 0.3333, 0.2099], ["Ga", 0.8333, 0.6667, 0.2099], ["Ga", 0.8333, 0.1667, 0.2099], ["N", 0.1667, 0.6667, 0.2228], ["N", 0.3333, 1.0, 0.2228], ["N", 0.1667, 0.1667, 0.2228], ["N", 0.3333, 0.5, 0.2228], ["N", 0.5, 0.8333, 0.2228], ["N", 0.5, 0.3333, 0.2228], ["N", 0.6667, 0.6667, 0.2228], ["N", 0.8333, 1.0, 0.2228], ["N", 0.6667, 0.1667, 0.2228], ["N", 0.8333, 0.5, 0.2228], ["N", 0.0, 0.8333, 0.2228], ["N", 1.0, 0.3333, 0.2228], ["H", 0.3333, 1.0, 0.2434], ["H", 0.1667, 0.1667, 0.2434], ["H", 0.3333, 0.5, 0.2434], ["H", 0.5, 0.8333, 0.2434], ["H", 0.6667, 0.6667, 0.2434], ["H", 0.6667, 0.1667, 0.2434], ["H", 0.8333, 0.5, 0.2434], ["H", 0.0, 0.8333, 0.2434], ["H", 1.0, 0.3333, 0.2434], ["Nd", 0.0739, 0.6086, 0.6237], ["Nd", 0.9814, 0.292, 0.864], ["O", 0.107, 0.9659, 0.9144], ["O", 0.9955, 0.4878, 0.9615], ["O", 0.0634, 0.9303, 0.7668], ["O", 0.1692, 0.3204, 0.606], ["Nd", 0.2793, 0.5548, 0.6787], ["O", 0.2056, 0.498, 0.8657], ["O", 0.179, 0.3359, 0.9622], ["O", 0.591, 0.5497, 0.7593], ["Nd", 0.7816, 0.3067, 0.8084], ["O", 0.8575, 0.6154, 0.6019], ["O", 0.362, 0.1725, 0.6055], ["Nd", 0.0041, 0.1163, 0.7743], ["O", 0.6992, 0.137, 0.8441], ["Nd", 0.549, 0.2127, 0.8725], ["O", 0.3722, 0.906, 0.7738], ["O", 0.6052, 0.4084, 0.6547], ["O", 0.2712, 0.2409, 0.775], ["Nd", 0.57, 0.6604, 0.7977], ["Nd", 0.7249, 0.6635, 0.6322], ["O", 0.3449, 0.5995, 0.7754], ["Nd", 0.0735, 0.7998, 0.8073], ["Nd", 0.335, 0.4313, 0.7456], ["Nd", 0.6015, 0.4092, 0.7019], ["O", 0.0271, 0.7896, 0.8534], ["O", 0.0629, 0.6075, 0.7832], ["Nd", 0.9174, 0.3041, 0.7221], ["O", 0.394, 0.4842, 0.8221], ["O", 0.6882, 0.664, 0.9426], ["O", 0.8296, 0.459, 0.7155], ["O", 0.8344, 0.792, 0.805], ["O", 0.9567, 0.0271, 0.6709], ["Nd", 0.1597, 0.0265, 0.8676], ["O", 0.3878, 0.4153, 0.701], ["O", 0.2933, 0.7677, 0.6616], ["O", 0.3022, 0.1122, 0.6631], ["O", 0.9353, 0.4654, 0.8447], ["Nd", 0.7823, 0.9217, 0.8382], ["O", 0.8379, 0.2019, 0.7649], ["O", 0.6888, 0.3842, 0.9641], ["O", 0.3347, 0.7537, 0.9144], ["O", 0.0145, 0.271, 0.8142], ["Nd", 0.5372, 0.4166, 0.935], ["Nd", 0.2407, 0.7054, 0.7483], ["O", 0.0458, 0.5014, 0.6647], ["Nd", 0.1884, 0.5195, 0.9335], ["O", 0.6488, 0.3935, 0.8335], ["Nd", 0.9999, 0.6638, 0.6915], ["Nd", 0.7381, 0.8877, 0.6948], ["O", 0.2551, 0.7455, 0.8301], ["O", 0.0879, 0.2222, 0.7336], ["O", 0.8081, 0.7109, 0.7052], ["Nd", 0.184, 0.5171, 0.8133], ["Nd", 0.4523, 0.9601, 0.8187], ["O", 0.5145, 0.9666, 0.9607], ["Nd", 0.3056, 0.0587, 0.7571], ["Nd", 0.8011, 0.2897, 0.938], ["O", 0.2982, 0.6452, 0.6055], ["Nd", 0.3704, 0.3441, 0.6336], ["O", 0.6139, 0.4464, 0.891], ["Nd", 0.612, 0.2092, 0.6267], ["Nd", 0.6257, 0.9882, 0.754], ["O", 0.5161, 0.0128, 0.602], ["Nd", 0.9774, 0.18, 0.6331], ["Nd", 0.1755, 0.1616, 0.6941], ["O", 0.6771, 0.8191, 0.6059], ["O", 0.6459, 0.7069, 0.8552], ["Nd", 0.4067, 0.9704, 0.6906], ["O", 0.1587, 0.8208, 0.9614], ["O", 0.183, 0.5122, 0.7202], ["O", 0.8267, 0.2278, 0.6052], ["O", 0.5295, 0.5076, 0.6048], ["O", 0.9957, 0.3001, 0.9126], ["O", 0.3473, 0.1771, 0.959], ["Nd", 0.5403, 0.7613, 0.9349], ["O", 0.1877, 0.8489, 0.718], ["O", 0.5769, 0.7255, 0.6621], ["Nd", 0.0536, 0.1366, 0.9368], ["O", 0.6136, 0.8928, 0.8023], ["O", 0.9872, 0.7372, 0.65], ["O", 0.3487, 0.9841, 0.8794], ["O", 0.9605, 0.9467, 0.9642], ["Nd", 0.1833, 0.7086, 0.8752], ["Nd", 0.8351, 0.7318, 0.7513], ["O", 0.4354, 0.175, 0.7191], ["O", 0.5436, 0.1736, 0.7934], ["O", 0.377, 0.6466, 0.9658], ["O", 0.176, 0.3122, 0.662], ["O", 0.5763, 0.1989, 0.9168], ["O", 0.7796, 0.8995, 0.7467], ["O", 0.3563, 0.2563, 0.8621], ["O", 0.1804, 0.8264, 0.6025], ["O", 0.8541, 0.1473, 0.9624], ["O", 0.001, 0.0136, 0.6062], ["Nd", 0.3523, 0.9847, 0.9316], ["O", 0.9664, 0.0682, 0.8654], ["Nd", 0.4138, 0.2771, 0.8139], ["Nd", 0.9531, 0.7518, 0.9368], ["Nd", 0.4323, 0.5017, 0.8699], ["O", 0.7388, 0.0918, 0.7115], ["O", 0.4079, 0.5278, 0.9171], ["O", 0.5817, 0.0522, 0.6562], ["Nd", 0.8109, 0.5777, 0.8626], ["Nd", 0.4897, 0.8285, 0.6293], ["Nd", 0.1445, 0.9603, 0.6312], ["O", 0.4647, 0.8375, 0.7205], ["O", 0.2607, 0.0263, 0.8193], ["O", 0.9712, 0.6171, 0.9021]]}, "structure_after_r2scan": {"lattice_angstrom": [[9.567, 5.524, 0.0], [-9.567, 5.524, 0.0], [0.0, 0.0, 49.5]], "sites_fractional": [["Ga", 0.0006, 0.4988, 0.5592], ["Ga", 0.1664, 0.8407, 0.5682], ["Ga", 0.9986, 0.0069, 0.5695], ["Ga", 0.1735, 0.3341, 0.569], ["Ga", 0.3305, 0.6651, 0.5696], ["Ga", 0.3407, 0.1676, 0.569], ["Ga", 0.5058, 0.5074, 0.5684], ["Ga", 0.6682, 0.8323, 0.5696], ["Ga", 0.4981, 0.9955, 0.566], ["Ga", 0.6659, 0.3355, 0.5586], ["Ga", 0.8382, 0.6656, 0.5682], ["Ga", 0.8289, 0.1739, 0.5703], ["N", 0.1654, 0.6705, 0.5542], ["N", 0.3346, 0.0011, 0.5538], ["N", 0.172, 0.1671, 0.5552], ["N", 0.3356, 0.5023, 0.555], ["N", 0.4987, 0.8283, 0.5544], ["N", 0.5003, 0.338, 0.5534], ["N", 0.6733, 0.6689, 0.5543], ["N", 0.8311, 0.0072, 0.556], ["N", 0.666, 0.1678, 0.5531], ["N", 0.8348, 0.4996, 0.5516], ["N", 0.9986, 0.8387, 0.5549], ["N", 0.0027, 0.3316, 0.5546], ["Ga", 0.1697, 0.6702, 0.5142], ["Ga", 0.3333, 0.0006, 0.5148], ["Ga", 0.1671, 0.166, 0.5157], ["Ga", 0.3337, 0.5006, 0.5155], ["Ga", 0.5003, 0.8316, 0.5153], ["Ga", 0.4968, 0.3339, 0.5139], ["Ga", 0.6674, 0.6674, 0.5153], ["Ga", 0.8327, 0.0002, 0.5161], ["Ga", 0.6669, 0.1644, 0.5137], ["Ga", 0.8336, 0.5021, 0.5123], ["Ga", 0.9998, 0.835, 0.5155], ["Ga", 0.0005, 0.33, 0.5144], ["N", 0.0, 0.5, 0.5014], ["N", 0.1667, 0.8333, 0.5014], ["N", 0.0, 0.0, 0.5014], ["N", 0.1667, 0.3333, 0.5014], ["N", 0.3333, 0.6667, 0.5014], ["N", 0.3333, 0.1667, 0.5014], ["N", 0.5, 0.5, 0.5014], ["N", 0.6667, 0.8333, 0.5014], ["N", 0.5, 0.0, 0.5014], ["N", 0.6667, 0.3333, 0.5014], ["N", 0.8333, 0.6667, 0.5014], ["N", 0.8333, 0.1667, 0.5014], ["Ga", 0.0, 0.5, 0.4619], ["Ga", 0.1667, 0.8333, 0.4619], ["Ga", 0.0, 0.0, 0.4619], ["Ga", 0.1667, 0.3333, 0.4619], ["Ga", 0.3333, 0.6667, 0.4619], ["Ga", 0.3333, 0.1667, 0.4619], ["Ga", 0.5, 0.5, 0.4619], ["Ga", 0.6667, 0.8333, 0.4619], ["Ga", 0.5, 0.0, 0.4619], ["Ga", 0.6667, 0.3333, 0.4619], ["Ga", 0.8333, 0.6667, 0.4619], ["Ga", 0.8333, 0.1667, 0.4619], ["N", 0.1667, 0.6667, 0.449], ["N", 0.3333, 1.0, 0.449], ["N", 0.1667, 0.1667, 0.449], ["N", 0.3333, 0.5, 0.449], ["N", 0.5, 0.8333, 0.449], ["N", 0.5, 0.3333, 0.449], ["N", 0.6667, 0.6667, 0.449], ["N", 0.8333, 1.0, 0.449], ["N", 0.6667, 0.1667, 0.449], ["N", 0.8333, 0.5, 0.449], ["N", 0.0, 0.8333, 0.449], ["N", 1.0, 0.3333, 0.449], ["Ga", 0.1667, 0.6667, 0.4094], ["Ga", 0.3333, 1.0, 0.4094], ["Ga", 0.1667, 0.1667, 0.4094], ["Ga", 0.3333, 0.5, 0.4094], ["Ga", 0.5, 0.8333, 0.4094], ["Ga", 0.5, 0.3333, 0.4094], ["Ga", 0.6667, 0.6667, 0.4094], ["Ga", 0.8333, 1.0, 0.4094], ["Ga", 0.6667, 0.1667, 0.4094], ["Ga", 0.8333, 0.5, 0.4094], ["Ga", 0.0, 0.8333, 0.4094], ["Ga", 1.0, 0.3333, 0.4094], ["N", 0.0, 0.5, 0.3965], ["N", 0.1667, 0.8333, 0.3965], ["N", 0.0, 0.0, 0.3965], ["N", 0.1667, 0.3333, 0.3965], ["N", 0.3333, 0.6667, 0.3965], ["N", 0.3333, 0.1667, 0.3965], ["N", 0.5, 0.5, 0.3965], ["N", 0.6667, 0.8333, 0.3965], ["N", 0.5, 0.0, 0.3965], ["N", 0.6667, 0.3333, 0.3965], ["N", 0.8333, 0.6667, 0.3965], ["N", 0.8333, 0.1667, 0.3965], ["Ga", 0.0, 0.5, 0.3569], ["Ga", 0.1667, 0.8333, 0.3569], ["Ga", 0.0, 0.0, 0.3569], ["Ga", 0.1667, 0.3333, 0.3569], ["Ga", 0.3333, 0.6667, 0.3569], ["Ga", 0.3333, 0.1667, 0.3569], ["Ga", 0.5, 0.5, 0.3569], ["Ga", 0.6667, 0.8333, 0.3569], ["Ga", 0.5, 0.0, 0.3569], ["Ga", 0.6667, 0.3333, 0.3569], ["Ga", 0.8333, 0.6667, 0.3569], ["Ga", 0.8333, 0.1667, 0.3569], ["N", 0.1667, 0.6667, 0.344], ["N", 0.3333, 1.0, 0.344], ["N", 0.1667, 0.1667, 0.344], ["N", 0.3333, 0.5, 0.344], ["N", 0.5, 0.8333, 0.344], ["N", 0.5, 0.3333, 0.344], ["N", 0.6667, 0.6667, 0.344], ["N", 0.8333, 1.0, 0.344], ["N", 0.6667, 0.1667, 0.344], ["N", 0.8333, 0.5, 0.344], ["N", 0.0, 0.8333, 0.344], ["N", 1.0, 0.3333, 0.344], ["H", 0.3333, 1.0, 0.3234], ["H", 0.1667, 0.1667, 0.3234], ["H", 0.3333, 0.5, 0.3234], ["H", 0.5, 0.8333, 0.3234], ["H", 0.6667, 0.6667, 0.3234], ["H", 0.6667, 0.1667, 0.3234], ["H", 0.8333, 0.5, 0.3234], ["H", 0.0, 0.8333, 0.3234], ["H", 1.0, 0.3333, 0.3234], ["Ga", 0.0029, 0.499, 0.9972], ["Ga", 0.167, 0.8326, 0.9967], ["Ga", 0.9951, 0.9943, 0.9996], ["Ga", 0.1649, 0.3296, 0.9973], ["Ga", 0.3329, 0.664, 0.0001], ["Ga", 0.3333, 0.1649, 0.9954], ["Ga", 0.4959, 0.498, 0.0067], ["Ga", 0.6702, 0.8365, 0.0056], ["Ga", 0.5016, 0.9957, 0.9966], ["Ga", 0.667, 0.3388, 0.9984], ["Ga", 0.8337, 0.6627, 0.0057], ["Ga", 0.8327, 0.1673, 0.9978], ["N", 0.1673, 0.6671, 0.0119], ["N", 0.3352, 0.9992, 0.0108], ["N", 0.166, 0.1623, 0.0112], ["N", 0.3288, 0.4947, 0.0138], ["N", 0.5009, 0.8307, 0.0134], ["N", 0.4984, 0.3321, 0.0128], ["N", 0.6668, 0.666, 0.0137], ["N", 0.833, 0.0031, 0.014], ["N", 0.6647, 0.1681, 0.011], ["N", 0.8369, 0.4988, 0.0135], ["N", 0.9998, 0.8304, 0.0132], ["N", 0.0005, 0.3321, 0.0121], ["Ga", 0.1655, 0.6669, 0.0513], ["Ga", 0.3337, 0.0001, 0.0506], ["Ga", 0.1679, 0.1671, 0.0509], ["Ga", 0.3298, 0.4986, 0.0531], ["Ga", 0.4983, 0.8339, 0.0528], ["Ga", 0.4992, 0.3299, 0.0525], ["Ga", 0.667, 0.6669, 0.0545], ["Ga", 0.8354, 0.0031, 0.0531], ["Ga", 0.6662, 0.1661, 0.0509], ["Ga", 0.8345, 0.4978, 0.0528], ["Ga", 0.0027, 0.8349, 0.0527], ["Ga", 0.0003, 0.3333, 0.0513], ["N", 0.0, 0.5, 0.0654], ["N", 0.1667, 0.8333, 0.0654], ["N", 0.0, 0.0, 0.0654], ["N", 0.1667, 0.3333, 0.0654], ["N", 0.3333, 0.6667, 0.0654], ["N", 0.3333, 0.1667, 0.0654], ["N", 0.5, 0.5, 0.0654], ["N", 0.6667, 0.8333, 0.0654], ["N", 0.5, 0.0, 0.0654], ["N", 0.6667, 0.3333, 0.0654], ["N", 0.8333, 0.6667, 0.0654], ["N", 0.8333, 0.1667, 0.0654], ["Ga", 0.0, 0.5, 0.1049], ["Ga", 0.1667, 0.8333, 0.1049], ["Ga", 0.0, 0.0, 0.1049], ["Ga", 0.1667, 0.3333, 0.1049], ["Ga", 0.3333, 0.6667, 0.1049], ["Ga", 0.3333, 0.1667, 0.1049], ["Ga", 0.5, 0.5, 0.1049], ["Ga", 0.6667, 0.8333, 0.1049], ["Ga", 0.5, 0.0, 0.1049], ["Ga", 0.6667, 0.3333, 0.1049], ["Ga", 0.8333, 0.6667, 0.1049], ["Ga", 0.8333, 0.1667, 0.1049], ["N", 0.1667, 0.6667, 0.1179], ["N", 0.3333, 1.0, 0.1179], ["N", 0.1667, 0.1667, 0.1179], ["N", 0.3333, 0.5, 0.1179], ["N", 0.5, 0.8333, 0.1179], ["N", 0.5, 0.3333, 0.1179], ["N", 0.6667, 0.6667, 0.1179], ["N", 0.8333, 1.0, 0.1179], ["N", 0.6667, 0.1667, 0.1179], ["N", 0.8333, 0.5, 0.1179], ["N", 0.0, 0.8333, 0.1179], ["N", 1.0, 0.3333, 0.1179], ["Ga", 0.1667, 0.6667, 0.1574], ["Ga", 0.3333, 1.0, 0.1574], ["Ga", 0.1667, 0.1667, 0.1574], ["Ga", 0.3333, 0.5, 0.1574], ["Ga", 0.5, 0.8333, 0.1574], ["Ga", 0.5, 0.3333, 0.1574], ["Ga", 0.6667, 0.6667, 0.1574], ["Ga", 0.8333, 1.0, 0.1574], ["Ga", 0.6667, 0.1667, 0.1574], ["Ga", 0.8333, 0.5, 0.1574], ["Ga", 0.0, 0.8333, 0.1574], ["Ga", 1.0, 0.3333, 0.1574], ["N", 0.0, 0.5, 0.1703], ["N", 0.1667, 0.8333, 0.1703], ["N", 0.0, 0.0, 0.1703], ["N", 0.1667, 0.3333, 0.1703], ["N", 0.3333, 0.6667, 0.1703], ["N", 0.3333, 0.1667, 0.1703], ["N", 0.5, 0.5, 0.1703], ["N", 0.6667, 0.8333, 0.1703], ["N", 0.5, 0.0, 0.1703], ["N", 0.6667, 0.3333, 0.1703], ["N", 0.8333, 0.6667, 0.1703], ["N", 0.8333, 0.1667, 0.1703], ["Ga", 0.0, 0.5, 0.2099], ["Ga", 0.1667, 0.8333, 0.2099], ["Ga", 0.0, 0.0, 0.2099], ["Ga", 0.1667, 0.3333, 0.2099], ["Ga", 0.3333, 0.6667, 0.2099], ["Ga", 0.3333, 0.1667, 0.2099], ["Ga", 0.5, 0.5, 0.2099], ["Ga", 0.6667, 0.8333, 0.2099], ["Ga", 0.5, 0.0, 0.2099], ["Ga", 0.6667, 0.3333, 0.2099], ["Ga", 0.8333, 0.6667, 0.2099], ["Ga", 0.8333, 0.1667, 0.2099], ["N", 0.1667, 0.6667, 0.2228], ["N", 0.3333, 1.0, 0.2228], ["N", 0.1667, 0.1667, 0.2228], ["N", 0.3333, 0.5, 0.2228], ["N", 0.5, 0.8333, 0.2228], ["N", 0.5, 0.3333, 0.2228], ["N", 0.6667, 0.6667, 0.2228], ["N", 0.8333, 1.0, 0.2228], ["N", 0.6667, 0.1667, 0.2228], ["N", 0.8333, 0.5, 0.2228], ["N", 0.0, 0.8333, 0.2228], ["N", 1.0, 0.3333, 0.2228], ["H", 0.3333, 1.0, 0.2434], ["H", 0.1667, 0.1667, 0.2434], ["H", 0.3333, 0.5, 0.2434], ["H", 0.5, 0.8333, 0.2434], ["H", 0.6667, 0.6667, 0.2434], ["H", 0.6667, 0.1667, 0.2434], ["H", 0.8333, 0.5, 0.2434], ["H", 0.0, 0.8333, 0.2434], ["H", 1.0, 0.3333, 0.2434], ["Nd", 0.0877, 0.6384, 0.6273], ["Nd", 0.9818, 0.3116, 0.8617], ["O", 0.0456, 0.978, 0.9126], ["O", 0.998, 0.4931, 0.9607], ["O", 0.0603, 0.9478, 0.7691], ["O", 0.1759, 0.3276, 0.6057], ["Nd", 0.2449, 0.5499, 0.682], ["O", 0.1918, 0.5166, 0.8687], ["O", 0.1681, 0.3281, 0.9605], ["O", 0.5711, 0.5668, 0.7584], ["Nd", 0.746, 0.309, 0.811], ["O", 0.8542, 0.6178, 0.6026], ["O", 0.3921, 0.1873, 0.6048], ["Nd", 0.9932, 0.1277, 0.7737], ["O", 0.6334, 0.1395, 0.8426], ["Nd", 0.5178, 0.2151, 0.8739], ["O", 0.3719, 0.9271, 0.7719], ["O", 0.5844, 0.4249, 0.6573], ["O", 0.2541, 0.2571, 0.777], ["Nd", 0.5441, 0.6618, 0.7972], ["Nd", 0.7066, 0.6518, 0.633], ["O", 0.3292, 0.6176, 0.7759], ["Nd", 0.0641, 0.82, 0.8088], ["Nd", 0.3066, 0.4417, 0.7477], ["Nd", 0.5801, 0.4278, 0.7041], ["O", 0.9969, 0.8026, 0.8536], ["O", 0.0589, 0.6382, 0.7844], ["Nd", 0.8925, 0.3038, 0.7254], ["O", 0.3724, 0.497, 0.8234], ["O", 0.6724, 0.6702, 0.9464], ["O", 0.7915, 0.4391, 0.715], ["O", 0.8106, 0.7825, 0.8035], ["O", 0.969, 0.0425, 0.6688], ["Nd", 0.1333, 0.0354, 0.8683], ["O", 0.366, 0.4338, 0.7041], ["O", 0.2772, 0.7586, 0.6598], ["O", 0.2794, 0.1131, 0.6615], ["O", 0.897, 0.4577, 0.8469], ["Nd", 0.7693, 0.9031, 0.8369], ["O", 0.8064, 0.2025, 0.7665], ["O", 0.6865, 0.3995, 0.9638], ["O", 0.3185, 0.7568, 0.9146], ["O", 0.0029, 0.3078, 0.8134], ["Nd", 0.5271, 0.4299, 0.9358], ["Nd", 0.2253, 0.7237, 0.7484], ["O", 0.0253, 0.4938, 0.665], ["Nd", 0.179, 0.517, 0.9307], ["O", 0.6171, 0.4014, 0.8352], ["Nd", 0.9613, 0.642, 0.693], ["Nd", 0.7631, 0.9028, 0.694], ["O", 0.2403, 0.7663, 0.832], ["O", 0.0734, 0.2304, 0.7339], ["O", 0.7902, 0.7041, 0.7076], ["Nd", 0.1741, 0.5448, 0.813], ["Nd", 0.4384, 0.9709, 0.8162], ["O", 0.501, 0.9504, 0.9612], ["Nd", 0.3094, 0.0899, 0.7601], ["Nd", 0.7977, 0.3136, 0.9357], ["O", 0.2967, 0.6628, 0.6057], ["Nd", 0.3643, 0.3362, 0.6333], ["O", 0.598, 0.4455, 0.8932], ["Nd", 0.5976, 0.1964, 0.6266], ["Nd", 0.6164, 0.985, 0.7518], ["O", 0.527, 0.0071, 0.6018], ["Nd", 0.9881, 0.2064, 0.6334], ["Nd", 0.1858, 0.1904, 0.6949], ["O", 0.6617, 0.8083, 0.6058], ["O", 0.6373, 0.6999, 0.8577], ["Nd", 0.3688, 0.961, 0.6897], ["O", 0.1466, 0.8404, 0.9605], ["O", 0.1483, 0.5155, 0.7233], ["O", 0.8244, 0.2316, 0.6059], ["O", 0.5208, 0.5042, 0.6049], ["O", 0.9786, 0.3059, 0.9111], ["O", 0.3649, 0.1873, 0.9593], ["Nd", 0.515, 0.7612, 0.9357], ["O", 0.1496, 0.8218, 0.7146], ["O", 0.6093, 0.76, 0.662], ["Nd", 0.0092, 0.139, 0.9368], ["O", 0.6017, 0.894, 0.8044], ["O", 0.9593, 0.7334, 0.6523], ["O", 0.3108, 0.9899, 0.8857], ["O", 0.9361, 0.9515, 0.9653], ["Nd", 0.1692, 0.7279, 0.8767], ["Nd", 0.8237, 0.7441, 0.7539], ["O", 0.3914, 0.183, 0.7175], ["O", 0.5083, 0.1947, 0.7921], ["O", 0.3508, 0.637, 0.9651], ["O", 0.1846, 0.3346, 0.6613], ["O", 0.5748, 0.1885, 0.9165], ["O", 0.7811, 0.9149, 0.7477], ["O", 0.3313, 0.2658, 0.8641], ["O", 0.1642, 0.8497, 0.6047], ["O", 0.8309, 0.1593, 0.961], ["O", 0.9953, 0.0317, 0.6064], ["Nd", 0.3559, 0.9935, 0.9327], ["O", 0.9531, 0.0849, 0.8584], ["Nd", 0.3867, 0.286, 0.8166], ["Nd", 0.9399, 0.7756, 0.9358], ["Nd", 0.4201, 0.5082, 0.8701], ["O", 0.7377, 0.0879, 0.7114], ["O", 0.3978, 0.5341, 0.9173], ["O", 0.5451, 0.0401, 0.6571], ["Nd", 0.7911, 0.5814, 0.8637], ["Nd", 0.4902, 0.8315, 0.6319], ["Nd", 0.0966, 0.9535, 0.6363], ["O", 0.4358, 0.8501, 0.7203], ["O", 0.2494, 0.0399, 0.8227], ["O", 0.9547, 0.6329, 0.9026]]}, "definitions": "The barrier for holes is the channel's valence edge less the insulator's, and that for electrons is the insulator's conduction edge less the channel's. By our own rule, the glass's valence edge passes over one filled level for every 20 anions, which in oxides usually puts it 0.2 to 0.7 eV under the highest, and with nitrogen can put it further. Its conduction edge passes over up to as many empty levels that are spread over fewer than ten atoms.", "run_times": ["r²SCAN and HSE06 on the channel's crystal in our DFT code (4 atoms): 11 s on 16 vCPUs (Intel Xeon).", "melt, quench and vibrations of the glass with PET-MAD, 6 runs (95 atoms): 1,860 to 2,078 s each on 4 vCPUs (AMD EPYC).", "r²SCAN relaxation of the glass in our DFT code, 6 runs (95 atoms): 143 to 691 s each on 16 vCPUs (AMD EPYC, Intel Xeon).", "levels of the glass in our DFT code, once with HSE06 and twice with dielectric-dependent PBE0, 6 runs (95 atoms): 255 to 420 s each on 16 vCPUs (AMD EPYC, Intel Xeon).", "melt and quench of the insulator on the channel with PET-MAD, 10 runs (277 atoms): 751 to 1,693 s each on 16 vCPUs (AMD EPYC, Intel Xeon).", "r²SCAN relaxation of the stack in our DFT code, 10 runs (367 atoms): 500 to 1,508 s each on 16 vCPUs (AMD EPYC, Intel Xeon)."]}